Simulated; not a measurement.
{"formula": "BaAg2Au4", "space_group": "I4/mmm", "property": "band gap", "method": {"name": "HSE06, without phonons or spin–orbit coupling", "program": "dft", "known_error": "In our tests HSE06 closed several narrow gaps, of up to 0.3 eV, and an optical one of 0.75 eV. A zero can also be false where the real crystal has a lower symmetry."}, "structure": {"cell": {"a": 7.351, "c": 5.502}, "sites": [["Ba", "2a", 0, 0, 0], ["Ag", "4d", 0, 0.5, 0.25], ["Au", "8h", 0.3059, 0.3059, 0]], "relaxed_in": "r²SCAN", "starting_structure": "a calculated one from the Alexandria database"}, "values": {"band_gap_eV": 0.0, "band_gap_with_spin_orbit_eV": null}, "ground_state": {"method": "r²SCAN", "program": "dft", "energy_above_hull_meV_per_atom": 34, "band_gap_eV": 0.0, "band_gap_with_spin_orbit_eV": 0.0, "magnetic_order": "none"}, "notes_on_the_results": {"notes": ["HSE06 with spin–orbit coupling wasn't run, since so plain a metal would have no gap with it either."]}, "run_times": {"this_property": ["HSE06 single point with band energies (7 atoms, 5×5×5 k-mesh, bands at 10 k-points): 26 s on 16 vCPUs (Intel Xeon)."]}}